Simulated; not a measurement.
{"formula": "FrCoP", "space_group": "C2/m", "property": "a calculation that gave no result", "of": {"calculation": "the spins' linear response", "settings": {"transition": "Curie", "functional": "r2SCAN"}}, "method": {"name": "the spins' linear response, for the crystal as relaxed in r²SCAN+rVV10", "program": "dft"}, "notes": ["The remaining notes are on the crystal's structure and ground state.", "Nearly all the compounds of Fr from which the hull is built are copies of like elements' compounds, so a missing competing phase is likelier than usual.", "r²SCAN puts the magnetic metals Cr, Fe and Co too low in energy beside many of their compounds, so one that has been made can seem unstable, most of all where that element is among its competing phases."], "caution": "The crystal's structure or ground state is in some doubt; see the notes after the results.", "structure": {"cell": {"a": 5.133, "b": 6.286, "c": 11.668, "beta": 101.17}, "sites": [["Fr", "4i", 0.0854, 0, 0.7271], ["Co", "4g", 0, 0.2113, 0], ["P", "4i", 0.3329, 0, 0.0646]], "relaxed_in": "r²SCAN+rVV10", "starting_structure": "a guess, made by putting other elements into a known structure and scaling its cell"}, "ground_state": {"method": "r²SCAN+rVV10", "program": "dft", "energy_above_hull_meV_per_atom": 87, "magnetic_order": "ferromagnetic", "kind_of_order_is_decided_in_this_method": false}, "notes_on_the_results": {"notes": ["The calculation in r²SCAN gave no ordering temperature. The response couldn't be completed, as happens where a moment dies on the finer mesh or the state is unstable, so there are no values.", "The remaining notes are on the crystal's structure and ground state.", "The crystal's relaxation began in space group P-1 with 6 atoms in the primitive cell, and ended within 0.03 Å of the higher symmetry of space group C2/m.", "Another structure of this formula, one built by analogy in space group P4/nmm, lies 68 meV per atom below the crystal.", "The magnetic order is undecided, since the lowest states are too close to rank with confidence. DFT often gives a metal weak moments that the real one lacks, so this one's may not be real."]}, "run_times": {"this_calculation": ["r²SCAN single point (6 atoms, 98 k-points, spin-polarised, light settings): 67 s on 4 vCPUs (Intel Xeon).", "r²SCAN single point with exchange couplings, stopped by an error (6 atoms, 576 k-points, spin-polarised): 3.6 min on 16 vCPUs (Intel Xeon).", "Together these used 63 vCPU-minutes."]}}